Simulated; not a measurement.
{"film": "W", "face": "W(110)", "precursor": "WH2Cp2", "co_reactants": ["NH3"], "abbreviations": {"CpH": "cyclopentadiene, C5H6", "Cp": "cyclopentadienyl, C5H5"}, "about": "A calculated cycle of thermal atomic layer deposition (ALD), in growth on one face of the film itself, so it says nothing of nucleation on another material. Its values are calculated, and use a measurement only where they say so. The precursor and the process may never have been tried, and volatility wasn't calculated. * marks an adsorbed species, (g) a gas and (s) a solid. Formulas show which atoms are joined, and no multiple bonds.", "caveat": "In rev-vdW-DF2's tests of this slab with Cl, CO and an adatom, a finer k-mesh than the energies' moved an energy of adsorption by up to 0.04 eV (2.1%), a wider cell (where the site was the same) by 0.010 eV (0.5%), and more held layers by 0.02 eV (0.8%), where the percentages are of those energies' mean size.", "series": ["Thermal ALD on W(110) with NH3, in which the metal's precursor changes", "Thermal ALD on W(110) from WH2Cp2, in which the co-reactant changes", "Thermal ALD from WH2Cp2 and NH3, in which the film or its face changes"], "conditions": "WH2Cp2 at 10 Pa for 2 s, then NH3 at 100 Pa for 10 s, each followed by 5 s in vacuum.", "method": {"slab": "The slab was cut from the crystal at rev-vdW-DF2's lattice (a = 3.172 Å), and is 6.7 Å thick, with its lowest 50% of atoms held.", "dft": "Plane-wave PAW DFT in our DFT code. Each adsorbed fragment and each step was calculated alone on a slab about 11 to 14 Å wide. Learned potentials proposed poses and paths, and rev-vdW-DF2 gave the structures and the adsorbates' harmonic vibrations. r²SCAN+rVV10, optB88-vdW and RPBE are single points on those. optB88-vdW is close kin to rev-vdW-DF2, so their agreement shows little. RPBE has no dispersion, and can leave a molecule unbound on those structures, which acts as a false barrier to its landing, so its kinetics means little for bulky precursors.", "network": "The steps were listed by rule: the loss of each ligand, the scissions of small fragments, chosen transfers of H and of ligands, and the ways to volatile products. A step outside that list may be faster. A metal complex or silane that any of our cycles doses is taken only in the pose in which it lands, even where a step makes it on the face. Some have a form that is lower by 0.2 to about 2 eV, so such a step can be far too slow. A larger ligand breaks down only by the one or two routes that a rough search with the learned potential PET-MAD found easiest, and takes H in one order. That choice matters: for one Ru precursor, adding other cycles' carbon fragments cut the growth 7 to 600 times, and the precursor's own deposition thousands of times.", "rates": "Harmonic transition-state theory, on the adsorbates' own modes less a saddle's lowest, with those under 50 cm⁻¹ raised to that, and ideal gases with their full entropy. There's no tunnelling, and equivalent paths count once. Diffusion and a molecule's landing in its adsorbed state are assumed to have no barrier. An atom joins or leaves a solid, with no barrier, as a bare adatom. On a flat face a lone one usually lies well above the solid, so the last ligand may leave more easily at a real step or island. A metal atom can also do so with one of the face's O, as at a kink, and in a further run with one halogen. Either can give etching, which may or may not be real. Where DFT's layers of a compound film's own elements, or of Al or Zn, gather into islands, atoms also pass straight between those and the solids, which can speed etching as well as growth, though a step's values are a lone adatom's. Other atoms first have to leave theirs.", "simulation": "Our own mean-field rate equations, with 15 sites a nm² and nothing fitted to measurements, ran from the clean face for up to 100 cycles. Residues can go on building up for thousands, so even a growth that isn't marked as still changing may later fall, or stop. By-products never return, one with a metal, Si or B but no C or H leaves no faster than its vapour pressure in that functional allows (where it isn't also a reactant, and the calculated solids and 100 Pa of O2 can make it up; RPBE's is often many powers of ten above the others', and can give false etching), and the face keeps its structure. In a cycle, residues stay on top and block the face, and a solid that their chemical potentials favour is only noted. The precursor was also run by itself, on the steps that all its cycles on this face share, and once more with its metal's carbides, nitrides, oxides and phosphides free to grow and one atomic layer of the film within reach. Any carbon of its own can also become graphite, with no barrier, in a third such run, and in no other. In those three its own O, and its N except on a nitride, are crowded as its other fragments are. No other solid has a surface of its own, so the model can miss the growth of an oxide that ends a real window. The cycles ended sooner only where they repeated exactly, or were very slow to integrate. Any others are marked as still changing if their deposit varied by over 5% plus 0.005 atoms a nm² in the last 30, unless they swing. A swing's mean can depend on the time steps. Bare foreign adatoms that are under 1e-20 a site name no solid, unless the face also holds islands of them, or bare carbon chains.", "crowding": "A fragment's binding weakens as in DFT's layers of it, or of one with the same two or more atoms other than H, and steeply beyond the densest, which a small cell can make too sharp for a large ligand. Any other, and NH3, is raised by the layer's spreading pressure times its van der Waals footprint, and if it's volatile by at most its binding. Any attraction in DFT's layers is left out, unless single atoms gather into islands. A gas with a calculated vapour pressure counts as volatile above 1e-4 Pa, a sharp switch that can itself start or stop the growth. Only this cycle's own layers lend their curves, so another cycle on this face may crowd the same fragment differently. A molecule that may lie on top of the layer takes almost no room, so one that evaporates slowly can pile up past a layer. A metal complex's saddle is raised as its reactants are, and any other by the mean of its two sides. There are no hydrogen bonds between unlike species, so NH3 and H2O are hindered too much. In 5678 of our rev-vdW-DF2 calculations of a fragment or a saddle in a layer of another, made after this rule was chosen, the mean rise was 0.52 eV, and 0.80 eV by this rule, whose mean error was 0.50 eV (77% of the rises' mean size). 40% of those layers were of O, CO, Cl or F, and 75% on pure metals. A full layer can jam, since a step's products need their whole size in it, which can give a false lack of growth. Growth can be very sensitive to those sizes: making one residue 7% smaller cut one cycle's a hundredfold, and giving fragments that differ only in H their own sizes, in place of one, moved some onsets by over 200 K, in several functionals alike. The model also assumes that H crowds only H, that bare metal atoms crowd only each other, that a co-reactant's own O, N, halogen, Si, B, Al or Zn species crowd only each other (but for O beside a halide or oxide precursor), and that all the rest crowd each other. In DFT's layers those groups do crowd each other. The assumption stands in for a real layer's defects and for reactions on top of it, so the groups' amounts can add up to more than a real face holds. One further run has a single group. Where a layer was calculated in two cells, and its lone fragment binds more strongly in the wider one than in the narrower, that gain is left out, as is any smaller repulsion."}, "checks_against_measurements": ["This model missed our pass mark against published processes (70% of each outcome right, and temperatures within 50 K, better than guessing their median and 75% in order). So did an earlier version, whose cases guided its changes. It ran at its own doses, on flat faces, and is fitted to no case, but wasn't built blind to any. Growth counted, self-limited or not, at any temperature that the paper tried, unless one foreign solid stayed favoured. The figures are rev-vdW-DF2's. Its new cases are too few for a pass. Of 6 processes that grew the metal, it grew it in 3, but all of those are just old cases with one more dose. In 6 that grew an oxide or a nitride, it grew no metal, but nothing else either. For 7 precursors, its temperatures of decomposition were a mean 219 K from the published ones (42% of the absolute temperature; +162 K with its sign), or 120 K (23%; +40 K) if their carbon can become graphite, against 85 K for guessing their median. Many of the published ones are only upper bounds, and one is disputed. On the old cases, which are no test of the changes, it grew the metal in 19 of the 24 that did (RPBE in 4, and rev-vdW-DF2 in 2 if every adsorbate crowds every other), and wrongly in 3 of the 11 that didn't. It was off by 78 K (16%; +58 K) in 18 lowest reported temperatures of growth, against 47 K for guessing, and by 267 K (50%; +255 K) in 8 of decomposition, or 126 K (24%; +37 K) with graphite, against 86 K. Temperatures outside 50 to 650 °C count as those ends, and without graphite 9 of the 15 precursors didn't decompose below 650 °C. Most of the processes that grew the metal burn the ligands of Ru, Rh or Ir, and none confirms the model's growth from a chloride, or of a silicide or an aluminide.", "The model also missed our pass mark on published processes for Co, Cu, Ni, Pt, W and four nitrides, with no silicide or aluminide among them. They were listed beforehand, but the model was then changed after runs on closely related cycles, and a few weren't calculated. In rev-vdW-DF2 it grew the metal in 13 of 15 that did (7 if every adsorbate crowds every other, and 4 in RPBE), though two of those were only a Cu precursor's own decomposition. The count stayed at 13 until more of nitrogen's steps were added, which made it 14, but that came after these results had been seen, so the gain is no test. It grew the metal in just 2 of 12 more that had been set aside as poorer tests. It grew a conducting nitride in 2 of 10 that did, and only from 450 °C. Of 28 that gave an oxide, another nitride or nothing, it wrongly grew the conductor in 11 (4 with that crowding), and nothing in 14. With O₂ or O₃ as the only co-reactant, all 12 processes of Co, Cu, Ni and W really gave oxides, but it gave the metal in 7. It was off by a mean 122 K (23% of the absolute temperature; +89 K with its sign) in 11 lowest reported temperatures of growth, most of all on the nitrides, against 79 K for guessing their median. In 11 temperatures of decomposition, many only bounds and none on Cu or Ni, it was off by 264 K (51%; +264 K), or 135 K (26%; +84 K) with graphite, against 66 K. Those figures count as 650 °C the 2 that didn't grow below that, and the 7 that didn't decompose (1 with graphite).", "Against the tabulated enthalpies of 26 whole reactions of 12 precursors (halides, carbonyls and RuO₄), for each molecule of precursor, the mean absolute error was 1.57 eV (47% of the mean size) in rev-vdW-DF2, 1.59 (47%) in r²SCAN+rVV10, 1.94 (57%) in optB88-vdW and 1.76 (52%) in RPBE. Every one was too far uphill in every method, so the methods' spread doesn't show this error. VASP repeated three of them in all but RPBE, and was a further 0.05 to 0.36 eV uphill (2% to 13% of the error). In rev-vdW-DF2, 93 differences between them of over 0.3 eV (5.1 on average) were 15% off, and 95% had the right sign. So rev-vdW-DF2 missed our pass mark (0.5 eV and 15%). For 3 that burn two precursors' ligands, the mean absolute error was 5.53 eV (8.9% of the mean size) in rev-vdW-DF2, 4.46 (7.1%) in r²SCAN+rVV10, 5.67 (9.1%) in optB88-vdW and 4.88 (7.8%) in RPBE. So rev-vdW-DF2 missed our pass mark (the same).", "Against 15 barriers of small molecules on Ru, Rh, Ir and NiAl, derived from measurements (three are those of functionals that match molecular beams, one of them RPBE), the mean absolute error was 0.41 eV (46% of the mean size) in rev-vdW-DF2, 0.50 (55%) in r²SCAN+rVV10, 0.35 (39%) in optB88-vdW and 0.16 (18%) in RPBE. On average rev-vdW-DF2 put the 7 from the gas 0.56 eV (77%) too low, the 5 splittings on the surface 0.29 eV (31%) too low and the 3 recombinations 0.28 eV (22%) too high. In rev-vdW-DF2, 29 differences between them of over 0.2 eV (0.87 on average) were 58% off, and 86% had the right sign. So rev-vdW-DF2 missed our pass mark (0.2 eV and 25%, with differences under 50% off and 85% right in sign). RPBE met it. Trends between faces are barely tested. No measured case had a halogen, a precursor or a large ligand, or was on Mo or a silicide.", "Against 9 binding energies of H, O and small molecules on Ru, Rh and Ir, derived from measurements, the mean absolute error was 0.33 eV (29% of the mean size) in rev-vdW-DF2, 0.49 (43%) in r²SCAN+rVV10, 0.33 (29%) in optB88-vdW and 0.29 (25%) in RPBE. In rev-vdW-DF2, all of them were too strong. RPBE's error is mostly that of NH₃ and two alkanes, which it binds too weakly or not at all. In rev-vdW-DF2, 7 differences between them of over 0.2 eV (0.61 on average) were 25% off, and 100% had the right sign. So rev-vdW-DF2 missed our pass mark (0.2 eV and 25%, with differences under 50% off and 85% right in sign). Trends between faces are barely tested. No measured case had a halogen, a precursor or a large ligand, or was on Mo or a compound."], "this_network": {"fragments": 61, "steps": {"with a saddle": 87, "with no saddle on their lowest proposed path": 2, "with an estimated top": 1, "left out for want of a value": 2}, "layers": 13, "left_out": ["WH* + H* → W* + H2*", "WH2* + H* → WH* + H2*"]}, "how_steps_are_given": "Each functional's list is the reaction energy and the barrier (electronic, in eV), and log10 of the rate constant per second at 200, 300 and 400 °C. All are for the bare face, and count from reactants that lie apart, so crowding changes them. A rate is the constant times each reactant's coverage, and a landing's is for one site at its dose's pressure. The bonds and the prefactor are rev-vdW-DF2's, and the prefactor goes with the electronic barrier at 300 °C. The lists of fastest steps rank only scissions, chosen transfers and desorption, and not additions or most other reverse steps, which may be faster.", "cycle": {"simulation": "rev-vdW-DF2's at 400 °C", "outcome": "no growth of W, with solid WC favoured", "route": "A closed route for one unit of film, which doesn't run at any useful rate. It's pieced together from the commonest steps in any of that simulation's cycles, with a preference for taking up a co-reactant and for ordinary by-products.", "net": {"reaction": "WH2Cp2(g) + 2 NH3(g) → W(s) + 4 C2H4(g) + 2 HCN(g)", "electronic energy, and free energy at 200, 300 and 400 °C with each gas at 1 bar, in eV": {"rev-vdW-DF2": [3.67, 0.85, 0.3, -0.24], "r²SCAN+rVV10": [4.03, 1.21, 0.66, 0.12], "optB88-vdW": [3.31, 0.49, -0.06, -0.59], "RPBE": [2.6, -0.22, -0.76, -1.3]}, "agreement": "The functionals disagree on the sign at 300 °C, where they differ by up to 1.42 eV, or 319% of its mean size.", "by_other_methods": {"about": "Enthalpy at 298 K, partly from measurement. The gases and the solid's free atoms are in each method, in Gaussians, with rev-vdW-DF2's vibrations. The atoms condense by their elements' measured enthalpies of sublimation (CRC Handbook, 2000), and a compound forms from its elements in rev-vdW-DF2. It has no spin–orbit coupling, whose lowering of a heavy atom would put deposition further downhill. No rate or simulation uses it. Against the tabulated enthalpies of 12 reductions of gaseous halides and oxides by H₂, the mean absolute error was 0.46 eV (20% of the mean size) in ωB97M-V, 0.55 (23%) in ωB97M(2) and 0.35 (15%) in CCSD(T). So ωB97M-V missed our pass mark (0.5 eV and 15%). On the 26 reactions by which the slabs' methods were checked, the mean absolute error was 0.72 eV (21% of the mean size) in ωB97M-V, 0.85 (25%) in ωB97M(2) and 0.32 (9.4%) in CCSD(T). On the 3 that burn ligands, the mean absolute error was 1.68 eV (2.7% of the mean size) in ωB97M-V, 1.68 (2.7%) in ωB97M(2) and 0.32 (2.1%) in CCSD(T) (on the 1 that gave a value). No scored case had Rh or Ir.", "enthalpy_at_25_°C_eV": {"CCSD(T)": 2.98, "ωB97M-V": 2.99, "ωB97M(2)": 3.76}}}, "doses": [{"dose": "WH2Cp2", "sum": "WH2Cp2(g) + 12 C2* → W(s) + 2 CHCCHCHC* + 6 CCHCC*", "steps": [{"step": "WH2Cp2(g) → WH2Cp2*", "rev-vdW-DF2": [-5.02, 0.0, 3.7, 3.6, 3.6], "r²SCAN+rVV10": [-5.53, 0.0, 3.7, 3.6, 3.6], "optB88-vdW": [-4.8, 0.0, 3.7, 3.6, 3.6], "RPBE": [-2.82, 0.0, 3.7, 3.6, 3.6]}, {"step": "WH2Cp2* → WHCp2* + H*", "rev-vdW-DF2": [-0.16, 0.25, 11.5, 11.9, 12.2], "r²SCAN+rVV10": [-0.29, 0.2, 12.0, 12.3, 12.5], "optB88-vdW": [-0.1, 0.3, 11.0, 11.5, 11.8], "RPBE": [-0.23, 0.23, 11.7, 12.1, 12.3], "bonds_at_the_saddle": "W–H 2.35 Å", "log10_prefactor": 14.1}, {"step": "WHCp2* → WCp2* + H*", "rev-vdW-DF2": [-0.19, 0.14, 12.1, 12.2, 12.4], "r²SCAN+rVV10": [-0.31, 0.14, 12.1, 12.3, 12.4], "optB88-vdW": [-0.13, 0.18, 11.6, 11.9, 12.0], "RPBE": [-0.13, 0.25, 11.0, 11.3, 11.6], "bonds_at_the_saddle": "W–H 2.36 Å", "log10_prefactor": 13.5}, {"step": "WCp2* → W(cyclo[CCHCHCHCH])(Cp)* + H*", "rev-vdW-DF2": [-0.73, 0.35, 10.6, 11.0, 11.3], "r²SCAN+rVV10": [-0.8, 0.35, 10.6, 11.0, 11.3], "optB88-vdW": [-0.79, 0.42, 9.8, 10.4, 10.8], "RPBE": [-0.84, 0.43, 9.7, 10.3, 10.7], "bonds_at_the_saddle": "C–H 1.53 Å", "log10_prefactor": 14.1}, {"step": "W(cyclo[CCHCHCHCH])(Cp)* → W(Cp)* + cyclo[CCHCHCHCH]*", "rev-vdW-DF2": [0.56, 0.95, 3.0, 4.7, 6.0], "r²SCAN+rVV10": [0.37, 1.03, 2.1, 4.0, 5.3], "optB88-vdW": [0.55, 0.93, 3.2, 4.9, 6.1], "RPBE": [0.27, 0.86, 3.9, 5.5, 6.6], "bonds_at_the_saddle": "W–C 3.32 Å", "log10_prefactor": 13.1}, {"step": "W(Cp)* → W* + (Cp)*", "note": "Its lowest proposed path only rose, with no saddle, so the barrier is a lower bound for that path.", "rev-vdW-DF2": [-0.06, 0.13, 11.3, 11.3, 11.3], "r²SCAN+rVV10": [-0.09, 0.14, 11.2, 11.2, 11.2], "optB88-vdW": [0.12, 0.33, 9.1, 9.5, 9.8], "RPBE": [0.57, 0.87, 3.4, 4.8, 5.8], "log10_prefactor": 12.4}, {"step": "(Cp)* → CHCHCHCHCH*", "rev-vdW-DF2": [-0.74, 0.48, 8.3, 9.1, 9.6], "r²SCAN+rVV10": [-0.9, 0.47, 8.3, 9.1, 9.6], "optB88-vdW": [-0.66, 0.5, 8.0, 8.9, 9.5], "RPBE": [-0.61, 0.5, 8.0, 8.8, 9.4], "bonds_at_the_saddle": "C–C 1.98 Å", "log10_prefactor": 13.2}, {"step": "cyclo[CCHCHCHCH]* → CHCHCHCHC*", "rev-vdW-DF2": [-1.03, 0.41, 9.3, 10.0, 10.5], "r²SCAN+rVV10": [-1.13, 0.45, 8.9, 9.7, 10.2], "optB88-vdW": [-1.03, 0.42, 9.2, 9.9, 10.4], "RPBE": [-1.02, 0.42, 9.2, 9.9, 10.4], "bonds_at_the_saddle": "C–C 1.94 Å", "log10_prefactor": 13.6}, {"step": "CHCHCHCHCH* → CHCHCHCHC* + H*", "rev-vdW-DF2": [-0.57, 0.38, 9.8, 10.5, 10.9], "r²SCAN+rVV10": [-0.68, 0.43, 9.3, 10.1, 10.6], "optB88-vdW": [-0.63, 0.35, 10.2, 10.8, 11.2], "RPBE": [-0.68, 0.33, 10.4, 10.9, 11.3], "bonds_at_the_saddle": "C–H 1.54 Å", "log10_prefactor": 13.8}, {"step": "CHCHCHCHC* → CHCCHCHC* + H*", "times": "2", "rev-vdW-DF2": [-0.84, 0.3, 10.7, 11.1, 11.3], "r²SCAN+rVV10": [-1.01, 0.26, 11.1, 11.4, 11.6], "optB88-vdW": [-0.77, 0.37, 9.9, 10.4, 10.8], "RPBE": [-0.81, 0.38, 9.8, 10.3, 10.7], "bonds_at_the_saddle": "C–H 1.42 Å", "log10_prefactor": 13.7}, {"step": "C2* + H* → CHC*", "times": "6", "rev-vdW-DF2": [0.15, 1.16, 1.2, 3.4, 4.9], "r²SCAN+rVV10": [0.28, 1.31, -0.4, 2.0, 3.7], "optB88-vdW": [0.13, 1.17, 1.1, 3.3, 4.8], "RPBE": [0.12, 1.2, 0.8, 3.0, 4.6], "bonds_at_the_saddle": "C–H 1.61 Å", "log10_prefactor": 13.6}, {"step": "CHC* + C2* → CCHCC*", "times": "6", "rev-vdW-DF2": [1.31, 1.57, -3.6, -0.7, 1.4], "r²SCAN+rVV10": [1.62, 1.78, -5.8, -2.5, -0.2], "optB88-vdW": [1.29, 1.6, -3.9, -0.9, 1.2], "RPBE": [1.33, 1.66, -4.5, -1.4, 0.7], "bonds_at_the_saddle": "C–C 1.80 Å", "log10_prefactor": 13.1}, {"step": "W* → W(s)", "reaction_energy_eV": {"rev-vdW-DF2": -1.3, "r²SCAN+rVV10": -1.36, "optB88-vdW": -1.22, "RPBE": -1.2}}]}, {"dose": "NH3", "sum": "2 CHCCHCHC* + 6 CCHCC* + 2 NH3(g) → 4 C2H4(g) + 2 HCN(g) + 12 C2*", "steps": [{"step": "CHCCHCHC* → CCHCHC* + CH*", "times": "2", "rev-vdW-DF2": [-0.34, 0.93, 4.2, 5.8, 7.0], "r²SCAN+rVV10": [-0.53, 0.94, 4.1, 5.8, 6.9], "optB88-vdW": [-0.33, 0.95, 4.0, 5.7, 6.9], "RPBE": [-0.42, 0.95, 4.0, 5.7, 6.9], "bonds_at_the_saddle": "C–C 2.03 Å", "log10_prefactor": 14.0}, {"step": "CCHCHC* → CCHCC* + H*", "times": "2", "rev-vdW-DF2": [-0.03, 0.98, 3.6, 5.2, 6.4], "r²SCAN+rVV10": [-0.11, 1.03, 3.1, 4.8, 6.0], "optB88-vdW": [0.05, 1.07, 2.7, 4.5, 5.7], "RPBE": [0.05, 1.08, 2.6, 4.4, 5.6], "bonds_at_the_saddle": "C–H 1.41 Å", "log10_prefactor": 13.9}, {"step": "CCHCC* → CHC* + C2*", "times": "8", "rev-vdW-DF2": [-1.31, 0.26, 10.4, 10.8, 11.1], "r²SCAN+rVV10": [-1.62, 0.16, 11.5, 11.7, 11.9], "optB88-vdW": [-1.29, 0.31, 9.8, 10.4, 10.7], "RPBE": [-1.33, 0.33, 9.7, 10.2, 10.6], "bonds_at_the_saddle": "C–C 1.80 Å", "log10_prefactor": 13.1}, {"step": "NH3(g) → NH3*", "times": "2", "rev-vdW-DF2": [-1.21, 0.0, 5.3, 5.2, 5.2], "r²SCAN+rVV10": [-1.33, 0.0, 5.3, 5.2, 5.2], "optB88-vdW": [-1.2, 0.0, 5.3, 5.2, 5.2], "RPBE": [-0.76, 0.0, 5.3, 5.2, 5.2]}, {"step": "CHC* → C2* + H*", "times": "4", "rev-vdW-DF2": [-0.15, 1.0, 3.8, 5.5, 6.7], "r²SCAN+rVV10": [-0.28, 1.04, 3.5, 5.2, 6.4], "optB88-vdW": [-0.13, 1.04, 3.5, 5.2, 6.4], "RPBE": [-0.12, 1.08, 3.0, 4.9, 6.1], "bonds_at_the_saddle": "C–H 1.61 Å", "log10_prefactor": 14.3}, {"step": "CH* → C* + H*", "times": "2", "rev-vdW-DF2": [0.11, 1.28, 0.6, 2.8, 4.4], "r²SCAN+rVV10": [0.01, 1.27, 0.7, 2.9, 4.4], "optB88-vdW": [0.17, 1.33, 0.1, 2.3, 4.0], "RPBE": [0.25, 1.32, 0.2, 2.5, 4.1], "bonds_at_the_saddle": "C–H 1.58 Å", "log10_prefactor": 14.1}, {"step": "NH3* + N* → NH2* + NH*", "times": "2", "rev-vdW-DF2": [-0.66, 0.54, 7.7, 8.4, 8.9], "r²SCAN+rVV10": [-0.66, 0.58, 7.2, 8.0, 8.6], "optB88-vdW": [-0.64, 0.56, 7.4, 8.2, 8.7], "RPBE": [-0.48, 0.65, 6.5, 7.4, 8.1], "bonds_at_the_saddle": "N–H 1.23 Å, N–H 1.42 Å", "log10_prefactor": 13.1}, {"step": "NH2* → NH* + H*", "times": "2", "rev-vdW-DF2": [-0.98, 0.58, 9.0, 9.8, 10.3], "r²SCAN+rVV10": [-1.17, 0.51, 9.7, 10.3, 10.8], "optB88-vdW": [-0.92, 0.66, 8.1, 9.0, 9.7], "RPBE": [-0.89, 0.66, 8.2, 9.1, 9.7], "bonds_at_the_saddle": "N–H 1.23 Å", "log10_prefactor": 14.8}, {"step": "NH* → H* + N*", "times": "4", "rev-vdW-DF2": [-0.22, 1.24, 1.7, 3.7, 5.2], "r²SCAN+rVV10": [-0.34, 1.28, 1.3, 3.4, 4.9], "optB88-vdW": [-0.2, 1.29, 1.2, 3.3, 4.8], "RPBE": [-0.24, 1.24, 1.7, 3.7, 5.2], "bonds_at_the_saddle": "N–H 1.36 Å", "log10_prefactor": 14.7}, {"step": "CHC* + H* → C2H2*", "times": "4", "rev-vdW-DF2": [0.01, 1.15, 1.4, 3.6, 5.1], "r²SCAN+rVV10": [0.11, 1.32, -0.4, 2.1, 3.8], "optB88-vdW": [-0.02, 1.16, 1.4, 3.5, 5.0], "RPBE": [-0.02, 1.19, 1.0, 3.2, 4.8], "bonds_at_the_saddle": "C–H 1.66 Å", "log10_prefactor": 13.7}, {"step": "C2H2* + H* → CH2CH*", "times": "4", "rev-vdW-DF2": [1.31, 1.4, -2.4, 0.3, 2.2], "r²SCAN+rVV10": [1.52, 1.56, -4.1, -1.1, 1.0], "optB88-vdW": [1.26, 1.39, -2.2, 0.4, 2.3], "RPBE": [1.32, 1.41, -2.5, 0.2, 2.1], "bonds_at_the_saddle": "C–H 1.23 Å", "log10_prefactor": 12.6}, {"step": "CH2CH* + H* → C2H4*", "times": "4", "rev-vdW-DF2": [0.65, 0.96, 3.0, 4.8, 6.0], "r²SCAN+rVV10": [0.75, 1.08, 1.7, 3.7, 5.2], "optB88-vdW": [0.61, 0.95, 3.1, 4.8, 6.1], "RPBE": [0.62, 0.96, 2.9, 4.7, 6.0], "bonds_at_the_saddle": "C–H 1.65 Å", "log10_prefactor": 13.2}, {"step": "C2H4* → C2H4(g)", "times": "4", "rev-vdW-DF2": [1.88, 1.88, -3.1, 0.4, 2.8], "r²SCAN+rVV10": [2.23, 2.23, -6.9, -2.7, 0.2], "optB88-vdW": [1.7, 1.7, -1.3, 1.9, 4.1], "RPBE": [1.05, 1.05, 5.6, 7.6, 9.0], "log10_prefactor": 16.9}, {"step": "C* + N* → CN*", "times": "2", "rev-vdW-DF2": [0.63, 2.13, -9.4, -5.5, -2.7], "r²SCAN+rVV10": [0.75, 2.32, -11.5, -7.2, -4.2], "optB88-vdW": [0.63, 2.11, -9.2, -5.3, -2.6], "RPBE": [0.54, 2.02, -8.2, -4.5, -1.9], "bonds_at_the_saddle": "C–N 1.85 Å", "log10_prefactor": 13.3}, {"step": "CN* + H* → HCN*", "times": "2", "rev-vdW-DF2": [0.06, 1.25, 0.4, 2.7, 4.3], "r²SCAN+rVV10": [0.16, 1.4, -1.2, 1.3, 3.2], "optB88-vdW": [0.03, 1.25, 0.4, 2.7, 4.3], "RPBE": [0.04, 1.28, 0.0, 2.4, 4.1], "bonds_at_the_saddle": "C–H 1.61 Å", "log10_prefactor": 13.6}, {"step": "HCN* → HCN(g)", "times": "2", "rev-vdW-DF2": [3.62, 3.62, -20.9, -14.3, -9.6], "r²SCAN+rVV10": [4.06, 4.06, -25.6, -18.1, -12.9], "optB88-vdW": [3.44, 3.44, -19.0, -12.7, -8.3], "RPBE": [2.87, 2.87, -12.9, -7.7, -4.0], "log10_prefactor": 17.5}]}]}, "competing_reactions": {"fastest_steps_of_each_reactant_and_ligand": {"WH2Cp2*": [{"step": "WH2Cp2* → WHCp2* + H*", "values": "as above"}, {"step": "WH2Cp2* → WH2(Cp)* + (Cp)*", "rev-vdW-DF2": [-0.29, 0.46, 8.0, 8.8, 9.4], "r²SCAN+rVV10": [-0.49, 0.41, 8.6, 9.4, 9.8], "optB88-vdW": [-0.3, 0.52, 7.5, 8.4, 9.0], "RPBE": [-0.63, 0.4, 8.7, 9.4, 9.9], "bonds_at_the_saddle": "W–C 2.75 Å", "log10_prefactor": 12.9}, {"step": "WH2Cp2* → WH2(cyclo[CCHCHCHCH])(Cp)* + H*", "rev-vdW-DF2": [-0.81, 0.75, 6.8, 8.0, 8.8], "r²SCAN+rVV10": [-0.9, 0.83, 6.0, 7.3, 8.3], "optB88-vdW": [-0.81, 0.79, 6.4, 7.7, 8.6], "RPBE": [-0.84, 0.8, 6.3, 7.6, 8.5], "bonds_at_the_saddle": "C–H 1.69 Å", "log10_prefactor": 14.6}, {"step": "WH2Cp2* → WH2Cp2(g)", "rev-vdW-DF2": [5.02, 5.02, -36.2, -26.7, -20.1], "r²SCAN+rVV10": [5.53, 5.53, -41.6, -31.2, -24.0], "optB88-vdW": [4.8, 4.8, -33.9, -24.9, -18.5], "RPBE": [2.82, 2.82, -12.7, -7.4, -3.7], "log10_prefactor": 17.4}], "NH3*": [{"step": "NH3* + N* → NH2* + NH*", "values": "as above"}, {"step": "NH3* → NH2* + H*", "rev-vdW-DF2": [-0.87, 0.86, 4.8, 6.1, 7.0], "r²SCAN+rVV10": [-1.01, 0.85, 4.9, 6.1, 7.0], "optB88-vdW": [-0.84, 0.92, 4.1, 5.5, 6.5], "RPBE": [-0.72, 1.0, 3.3, 4.8, 5.9], "bonds_at_the_saddle": "N–H 1.33 Å", "log10_prefactor": 13.6}, {"step": "NH3* → NH3(g)", "rev-vdW-DF2": [1.21, 1.21, 3.5, 5.5, 6.9], "r²SCAN+rVV10": [1.33, 1.33, 2.2, 4.4, 6.0], "optB88-vdW": [1.2, 1.2, 3.6, 5.6, 7.0], "RPBE": [0.76, 0.76, 8.3, 9.5, 10.3], "log10_prefactor": 16.2}], "(Cp)*": [{"step": "(Cp)* → CHCHCHCHCH*", "values": "as above"}, {"step": "(Cp)* → cyclo[CCHCHCHCH]* + H*", "rev-vdW-DF2": [-0.29, 0.91, 5.3, 6.8, 7.8], "r²SCAN+rVV10": [-0.45, 0.95, 4.9, 6.5, 7.5], "optB88-vdW": [-0.25, 0.95, 4.9, 6.5, 7.5], "RPBE": [-0.27, 0.94, 5.1, 6.6, 7.6], "bonds_at_the_saddle": "C–H 1.63 Å", "log10_prefactor": 14.8}]}, "the_precursor_alone": {"about": "One dose and purge of the precursor on the clean face at 400 °C, in rev-vdW-DF2's simulation.", "gases_given_off_less_taken_up_per_nm2": {"H2(g)": 8.4, "WH2Cp2(g)": -1.6, "C2H2(g)": 0.051}, "left_on_each_nm2": {"C2*": 4.7, "CCHCC*": 1.3, "CHCCHCHC*": 0.13}, "one_of_its_routes": "WH2Cp2(g) → W(s) + 2 CCHCC* + 5 H2(g) + C2*", "steps": [{"step": "WH2Cp2(g) → WH2Cp2*", "values": "as above"}, {"step": "WH2Cp2* → WHCp2* + H*", "values": "as above"}, {"step": "WHCp2* → WCp2* + H*", "values": "as above"}, {"step": "WCp2* → W(cyclo[CCHCHCHCH])(Cp)* + H*", "values": "as above"}, {"step": "W(cyclo[CCHCHCHCH])(Cp)* → W(Cp)* + cyclo[CCHCHCHCH]*", "values": "as above"}, {"step": "W(Cp)* → W* + (Cp)*", "values": "as above"}, {"step": "(Cp)* → CHCHCHCHCH*", "values": "as above"}, {"step": "cyclo[CCHCHCHCH]* → CHCHCHCHC*", "values": "as above"}, {"step": "CHCHCHCHCH* → CHCHCHCHC* + H*", "values": "as above"}, {"step": "CHCHCHCHC* → CHCCHCHC* + H*", "times": "2", "values": "as above"}, {"step": "CHCCHCHC* → CCHCHC* + CH*", "times": "2", "values": "as above"}, {"step": "CCHCHC* → CCHCC* + H*", "times": "2", "values": "as above"}, {"step": "CH* → C* + H*", "times": "2", "values": "as above"}, {"step": "2 C* → C2*", "rev-vdW-DF2": [-0.17, 1.71, -4.8, -1.7, 0.5], "r²SCAN+rVV10": [-0.07, 1.87, -6.5, -3.1, -0.7], "optB88-vdW": [-0.24, 1.65, -4.1, -1.1, 1.0], "RPBE": [-0.37, 1.5, -2.5, 0.2, 2.2], "bonds_at_the_saddle": "C–C 2.04 Å", "log10_prefactor": 13.4}, {"step": "2 H* → H2*", "times": "5", "rev-vdW-DF2": [1.03, 1.07, 2.5, 4.6, 6.0], "r²SCAN+rVV10": [1.21, 1.23, 0.6, 3.0, 4.8], "optB88-vdW": [1.0, 1.05, 2.8, 4.7, 6.1], "RPBE": [1.01, 1.06, 2.7, 4.7, 6.1], "bonds_at_the_saddle": "H–H 1.05 Å", "log10_prefactor": 14.0}, {"step": "H2* → H2(g)", "times": "5", "rev-vdW-DF2": [0.43, 0.43, 10.3, 11.0, 11.5], "r²SCAN+rVV10": [0.58, 0.58, 8.8, 9.7, 10.4], "optB88-vdW": [0.37, 0.37, 11.0, 11.5, 11.9], "RPBE": [0.25, 0.25, 12.2, 12.6, 12.8], "log10_prefactor": 14.8}, {"step": "W* → W(s)", "values": "as above"}]}, "by_thermodynamics": {"about": "Each reactant's most favourable overall reaction by itself or with the film, whatever its rate, among the calculated solids and this network's gases, by rev-vdW-DF2's free energy at 300 °C.", "WH2Cp2": {"reaction": "9 W(s) + WH2Cp2(g) → 10 WC(s) + 6 H2(g)", "electronic energy, and free energy at 200, 300 and 400 °C with each gas at 1 bar, in eV": {"rev-vdW-DF2": [-6.65, -10.3, -10.79, -11.28], "r²SCAN+rVV10": [-6.09, -9.73, -10.22, -10.72], "optB88-vdW": [-6.27, -9.92, -10.41, -10.9], "RPBE": [-3.11, -6.76, -7.25, -7.74]}, "agreement": "The functionals agree on the sign at 300 °C, where they differ by up to 3.54 eV, or 37% of its mean size."}, "NH3": {"reaction": "2 W(s) + NH3(g) → W2N(s) + 3/2 H2(g)", "electronic energy, and free energy at 200, 300 and 400 °C with each gas at 1 bar, in eV": {"rev-vdW-DF2": [0.04, -0.4, -0.43, -0.46], "r²SCAN+rVV10": [0.22, -0.22, -0.25, -0.29], "optB88-vdW": [-0.04, -0.48, -0.51, -0.54], "RPBE": [0.71, 0.27, 0.24, 0.21]}, "agreement": "The functionals disagree on the sign at 300 °C, where they differ by up to 0.75 eV, or 210% of its mean size."}}, "decomposition_in_the_gas": {"method": "Single points in Gaussian bases in our DFT code, on PBE0-D3(BJ) structures, for the single steps that a search with the learned potential OrbMol-v2 found likeliest. Saddles have transition-state theory's rates, and bonds that break without one a ceiling, from rejoining at every collision. The rates are for 10 Pa of the vapour in 100 Pa of N2, and are forward ones alone, so less is lost where the products rejoin. Surfaces, chains and routes of several steps aren't counted, and can be far faster. Against 5 measured rates of silanes' and aluminium alkyls' eliminations at high pressure, the rates were off by a mean factor of 18.1 in ωB97M-V, 19.8 in PBE0-D3(BJ) and 86.0 in r²SCAN-D4. As free-energy barriers, in ωB97M-V, 8 differences between them of over 0.2 eV (0.68 on average) were 29% off, and 100% had the right sign. So ωB97M-V missed our pass mark (tenfold, with differences under 50% off and 85% right in sign). No transition metal's rate was checked, nor the slowing at low pressure. These rates aren't in the simulation.", "WH2Cp2": {"fastest_at_400_°C": "WH2Cp2 → WCp2 + H2", "doubts": ["Some of these results are doubtful; see the notes after them."], "log10 of a ceiling on the calculated channels' forward rate per second at 200, 300 and 400 °C": {"ωB97M-V": [0.0, 3.2, 5.3], "PBE0-D3(BJ)": [-0.8, 2.5, 4.8], "r²SCAN-D4": [-0.6, 2.7, 5.0], "ωB97M(2)": [-3.0, 0.8, 3.4], "CCSD(T)": [-1.4, 2.0, 4.4]}, "notes_on_the_results": {"doubts": ["The fastest channel, WH2Cp2 → WCp2 + H2, needs a change of spin, so its real rate may be lower by many powers of ten."]}}, "NH3": {"fastest_at_400_°C": "NH3 → NH2 + H", "log10 of a ceiling on the calculated channels' forward rate per second at 200, 300 and 400 °C": {"ωB97M-V": [-38.2, -29.6, -23.6], "PBE0-D3(BJ)": [-36.8, -28.6, -22.7], "r²SCAN-D4": [-36.3, -28.1, -22.3], "ωB97M(2)": [-38.4, -29.8, -23.8], "CCSD(T)": [-37.9, -29.4, -23.5]}}}}, "simulated_growth": {"about": "Simulated every 25 °C. Growth is the metal's atoms a nm² in the last cycle, and counts from 0.15. It's unlimited, as in chemical vapour deposition, if it's over 30 or if a dose of the precursor by itself still deposits over a quarter as much after 200 to 1,900 s of it, on the shared steps, which lack any traps or routes that this cycle's add. That deposit may then still be changing, by tenfold or more. What one reactant deposits otherwise is named at about that share, and etching is a net loss of the metal. Such rates assume an endless supply of gas. Self-limited growth needn't be saturated, since the cycle may clear the residues that stop a reactant by itself. A window is where growth is self-limited, the metal's share of the deposit is within 9 at.% of the film's, the precursor doesn't go on depositing with its residues, and no foreign solid is named. One is named only if it's favoured at the end of every dose (in unlimited growth, of the precursor's), among the elements and the incomplete set of compounds, nearly all binary, that were calculated. The face also has to hold over one atom a nm² of each of its foreign elements, even if only in whole ligands, so a solid may be favoured within a window too. Of several, the one that gains most for each of its atoms is named, though another may be more stable. All four functionals put every checked deposition from a halide, a carbonyl or RuO4 too far uphill, by about half of its enthalpy's mean size, so a lack of growth, or etching, may be false even where they agree.", "doubt": "As the precursor lands, a ligand already lets go of much of its hold on the metal, so its binding includes that, and its first barriers aren't those of the whole molecule. Whether a search finds such a form is partly chance, and can make similar precursors' binding differ by over 2 eV. The precursor's carbon has no sink in the model's main runs, so any that stays shuts the face, and limits the growth by assumption. A lack of deposition by the precursor alone, or a window's upper end, is therefore no sign that it's stable. In the other limit, if its carbon can also become graphite with no barrier, which may be too easy, the precursor alone first goes on depositing at 150 °C in rev-vdW-DF2. Only bare C atoms and chains become graphite, so any other fragments can jam the face, and delay that by over 100 K. Near or below the simulated amounts of NH* and N*, DFT's layers rebuild the face or react, so their saturation is unsure, and a real face may go on reacting.", "rev-vdW-DF2": {"outcomes": {"50 to 375 °C": "no growth of W, with solid C favoured", "400 to 650 °C": "no growth of W, with solid WC favoured"}, "°C": [100, 150, 200, 250, 300, 350, 400], "W in a cycle": [0, 0, 0, 0, 0, 0, 0], "W from the precursor alone, with no sink for its carbon": [0, 0, 0, 0, 0, 0, 0], "W from the precursor alone, if its residues can form solids, and its carbon graphite, with no barrier": [0, 0.72, 2.1, 7.6, 89, 930, 7000], "C left in broken ligands by its first dose": [18, 18, 18, 17, 17, 16, 15], "at_400_°C_where_the_cycles_give_no_growth": {"left_on_each_nm2": {"N*": 8.2, "C2*": 7.0}, "most_limiting_step": "NH3* + N* → NH2* + NH*, in the dose and purge of NH3. Its barrier on the bare face is 0.54 eV. Made ten times faster both ways, it raises the growth a few cycles later from 0.0035 to 0.013, the most of 28 tried that pile up no residue. Over the last 20 of 200 more cycles the mean growth is 0.013 with that haste, and 0.0035 without."}}, "r²SCAN+rVV10": {"outcomes": {"50 °C": "no growth of W, with solid WC favoured", "75 to 425 °C": "no growth of W, with solid C favoured", "450 to 650 °C": "no growth of W, with solid WC favoured"}, "°C": [100, 150, 200, 250, 300, 350, 400], "W in a cycle": [0, 0, 0, 0, 0, 0, 0], "W from the precursor alone, with no sink for its carbon": [0, 0, 0, 0, 0, 0, 0], "W from the precursor alone, if its residues can form solids, and its carbon graphite, with no barrier": [0, 0.017, 1.6, 3.0, 22, 220, 1900], "C left in broken ligands by its first dose": [15, 18, 18, 18, 17, 16, 16], "at_400_°C_where_the_cycles_give_no_growth": {"left_on_each_nm2": {"N*": 9.7, "C2*": 7.0}, "most_limiting_step": "C* + N* → CN*, in the dose and purge of NH3. Its barrier on the bare face is 2.32 eV. Made ten times faster both ways, it raises the growth a few cycles later from 0.00046 to 0.0012, the most of 20 tried that pile up no residue. Over the last 20 of 200 more cycles the mean growth is 0.0012 with that haste, and 0.00046 without."}}, "optB88-vdW": {"outcomes": {"50 to 400 °C": "no growth of W, with solid C favoured", "425 to 650 °C": "no growth of W, with solid WC favoured"}, "°C": [100, 150, 200, 250, 300, 350, 400], "W in a cycle": [0, 0, 0, 0, 0, 0, 0.0063], "W from the precursor alone, with no sink for its carbon": [0, 0, 0, 0, 0, 0, 0], "W from the precursor alone, if its residues can form solids, and its carbon graphite, with no barrier": [0, 0.89, 2.0, 6.6, 82, 880, 6200], "C left in broken ligands by its first dose": [18, 18, 18, 17, 17, 16, 16], "at_400_°C_where_the_cycles_give_no_growth": {"left_on_each_nm2": {"N*": 8.2, "C2*": 7.0, "C*": 0.11}, "most_limiting_step": "HCN* → HCN(g), in the dose and purge of NH3. Its barrier on the bare face is 3.44 eV. Made ten times faster both ways, it raises the growth a few cycles later from 0.0063 to 0.015, the most of 29 tried that pile up no residue. Over the last 20 of 200 more cycles the mean growth is 0.015 with that haste, and 0.0063 without."}}, "RPBE": {"outcomes": {"50 to 625 °C": "no growth of W, with solid C favoured", "650 °C": "no growth of W, with solid WC favoured"}, "°C": [100, 150, 200, 250, 300, 350, 400], "W in a cycle": [0, 0, 0, 0, 0, 0, 0], "W from the precursor alone, with no sink for its carbon": [0, 0, 0, 0, 0, 0, 0], "W from the precursor alone, if its residues can form solids, and its carbon graphite, with no barrier": [0.15, 2.3, 26, 450, 5000, 37000, 100000], "C left in broken ligands by its first dose": [18, 18, 17, 16, 15, 14, 14], "at_400_°C_where_the_cycles_give_no_growth": {"left_on_each_nm2": {"N*": 7.4, "C2*": 7.0}, "most_limiting_step": "NH3* + N* → NH2* + NH*, in the dose and purge of NH3. Its barrier on the bare face is 0.65 eV. Made ten times faster both ways, it raises the growth a few cycles later from 2.8e-05 to 0.00041, the most of 20 tried that pile up no residue. Over the last 20 of 200 more cycles the mean growth is 0.00048 with that haste, and 2.8e-05 without."}}, "rev-vdW-DF2, if every adsorbate crowds every other": {"50 to 75 °C": "no growth of W, with solid WC favoured", "100 to 650 °C": "no growth of W, with solid C favoured"}}, "one_simulated_cycle": {"about": "Cycle 13 of rev-vdW-DF2's simulation at 400 °C, on each nm². Only the largest amounts are given.", "doses": [{"dose": "WH2Cp2", "gases_given_off_less_taken_up": {"N2(g)": 0.15, "H2(g)": 0.021}, "left_after_its_purge": {"N*": 7.9, "C2*": 7.0}}, {"dose": "NH3", "gases_given_off_less_taken_up": {"H2(g)": 57, "NH3(g)": -38, "N2(g)": 19, "HCN(g)": 0.035}, "left_after_its_purge": {"N*": 8.2, "C2*": 7.0}}]}, "simulated_window_up_to_400_°C": {"rev-vdW-DF2": "none", "r²SCAN+rVV10": "none", "optB88-vdW": "none", "RPBE": "none", "agreement": "No functional has one.", "rev-vdW-DF2, if every adsorbate crowds every other": "none", "rev-vdW-DF2, if the steps whose tops weren't found have no barrier": "none"}}